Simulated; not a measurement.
{"formula": "CuMnSbS4", "space_group": "Imma", "property": "lattice thermal conductivity", "of": {"temperature_K": 300}, "method": {"name": "the phonons' Boltzmann equation with three-phonon, four-phonon and isotope scattering but none by electrons or spins, and wave-like tunnelling between branches, on forces from r²SCAN", "program": "The DFT code, phono3py 4.13 and FourPhonon 1.3, with our own scripts for the force constants", "known_error": "In our test on six metals, against the lattice's part in published calculations that have the electrons' scattering, three came within 15% and three were about 2 to 4 times too high, and four carbides and nitrides that we checked for their high values were 4 to 9 times too high."}, "notes": ["The crystal is taken as perfectly ordered, and any mixing of its elements on one kind of site, as in a solid solution, would usually lower the conductivity, and greatly if their masses differ widely.", "The conductivity is a mean over directions, for the perfect lattice as it is at 0 K, whether or not that survives to this temperature.", "The force constants were fitted to the forces in 100 randomly displaced supercells, without the long-range forces of Born charges, which need a gap.", "The forces are those of the ferromagnetic state that was calculated, at 0 K. Heat that the spins carry is left out, and so is their scattering of phonons. That scattering would lower the lattice's part, above all where the spins are disordered.", "In r²SCAN the crystal has no gap, or one of under 0.1 eV. Heat that electrons carry, which is most of a good metal's, is left out, and so is their scattering of phonons. In our test, InAs, InSb and black phosphorus, whose calculated gaps are under 0.1 eV, came within 13% of their measured conductivities. Cu, TiC and θ-TaN came within 15% of the lattice's part in published calculations that have that scattering, but W was 4 times as high. Al was about 2 to 3.5 times as high as published even without it. TiN, HfN, TaC and NbC, which were checked for their high values, were 4 to 9 times as high as published lattice parts.", "The strongest bonds set the cubic forces' share, which says little of a loosely held atom.", "The carriers' medians are weighted by the heat that each mode carries, and that of the free path needn't be the product of the other two. These medians follow whichever modes still carry the heat, so more scattering can raise them.", "Branches are counted from the lowest at each wavevector.", "The phonons' mesh has 630 wavevectors, and a listed mode's share of the heat is that of all its equivalent wavevectors together. The modes nearest Γ also stand for the longer waves that the mesh misses, so their shares, and those of the lowest frequencies, depend on the mesh.", "Tunnelling between branches is in the conductivity, and is left out of the shares of the heat and of the medians.", "An element's sites are numbered in the order in which the structure lists them.", "The heat capacity and the diffusivity too are the vibrations' alone.", "The supercells' electrons are smeared by 0.2 eV, which weakens any anomaly that comes from the Fermi surface.", "Wavevectors q are in the reciprocal axes of the conventional cell.", "The values leave out spin–orbit coupling.", "The remaining notes are on the crystal's structure and ground state.", "Without a U, r²SCAN can turn an insulating sulfide or selenide with moments into a metal, as r²SCAN did GaV₄S₈ in our tests, though most such metals had no gap in HSE06 either.", "r²SCAN can give a metal moments that are too large, or that the real one lacks, and can choose the wrong order."], "caution": "Some of these results are doubtful; see the notes after them.", "values": {"conductivity_W_per_m_K": 3.9, "conductivity_by_axis_W_per_m_K": {"a": 3.7, "b": 4.3, "c": 3.6}, "isotopically_pure_conductivity_W_per_m_K": 3.9, "conductivity_in_100_nm_grains_W_per_m_K": 2.2, "conductivity_by_axis_within_one_100_nm_grain_W_per_m_K": {"a": 2.1, "b": 2.5, "c": 2.0}, "frequency_below_which_heat_is_carried_in_100_nm_grains_cm-1": {"50%": 51, "90%": 128}, "percent_of_heat_by_the_lowest_three_branches_in_100_nm_grains": 74, "lattice_thermal_diffusivity_mm2_per_s": 2.0, "isochoric_heat_capacity_MJ_per_m3_K": 1.95, "heat_carriers": {"median_free_path_nm": 82, "median_speed_km_per_s": 2.7, "median_lifetime_ps": 22, "percent_of_heat_capacity_that_carries_half_the_heat": 0.36}, "frequency_below_which_heat_is_carried_cm-1": {"50%": 40, "90%": 91}, "percent_of_heat_by_frequency_cm-1": {"0 to 20": 15, "20 to 40": 35, "40 to 60": 30, "60 to 80": 9, "80 to 100": 2, "100 to 120": 2, "120 to 140": 2, "over 140": 5}, "percent_of_heat_by_branch": {"1": 26, "2": 36, "3": 24, "4": 2, "5": 1, "6": 1, "7 to 42": 10}, "modes_that_carry_the_most_heat": [{"branch": 3, "at": "q = (1/9, 0, 0)", "equivalent_wavevectors": 2, "frequency_cm-1": 27, "speed_km_per_s": 5.0, "lifetime_ps": 99, "percent_of_heat": 4.8}, {"branch": 1, "at": "q = (0, 0, 1/5)", "equivalent_wavevectors": 2, "frequency_cm-1": 19, "speed_km_per_s": 2.9, "lifetime_ps": 190, "percent_of_heat": 4.1}, {"branch": 2, "at": "q = (0, 1/7, 0)", "equivalent_wavevectors": 2, "frequency_cm-1": 20, "speed_km_per_s": 3.0, "lifetime_ps": 140, "percent_of_heat": 3.3}, {"branch": 3, "at": "q = (0, 1/7, 0)", "equivalent_wavevectors": 2, "frequency_cm-1": 35, "speed_km_per_s": 5.3, "lifetime_ps": 43, "percent_of_heat": 3.3}, {"branch": 3, "at": "q = (1/9, 1/7, 1/5)", "equivalent_wavevectors": 8, "frequency_cm-1": 54, "speed_km_per_s": 4.7, "lifetime_ps": 18, "percent_of_heat": 2.9}, {"branch": 1, "at": "q = (1/9, 1/7, 0)", "equivalent_wavevectors": 4, "frequency_cm-1": 25, "speed_km_per_s": 3.0, "lifetime_ps": 72, "percent_of_heat": 2.9}, {"branch": 2, "at": "q = (1/9, 1/7, 1/5)", "equivalent_wavevectors": 8, "frequency_cm-1": 31, "speed_km_per_s": 2.9, "lifetime_ps": 42, "percent_of_heat": 2.7}, {"branch": 2, "at": "q = (1/9, 0, 1/5)", "equivalent_wavevectors": 4, "frequency_cm-1": 22, "speed_km_per_s": 2.6, "lifetime_ps": 93, "percent_of_heat": 2.7}], "heat_capacity_weighted_anharmonic_linewidth_percent_of_frequency": 3.6, "cubic_forces_at_classical_thermal_displacements_percent_of_harmonic": 21, "four_phonon_percent_of_heat_carrying_phonons_scattering": 6, "tunnelling_percent_of_conductivity": 6}, "structure": {"cell": {"a": 7.172, "b": 7.283, "c": 10.529}, "sites": [["Cu", "4e", 0, 0.25, 0.6414], ["Mn", "4c", 0.25, 0.25, 0.25], ["Sb", "4a", 0, 0, 0], ["S", "8h", 0, 0.0168, 0.2458], ["S", "8i", 0.2398, 0.25, 0.4941]], "relaxed_in": "r²SCAN", "starting_structure": "a calculated one from the Alexandria database"}, "ground_state": {"method": "r²SCAN", "program": "dft", "energy_above_hull_meV_per_atom": 43, "magnetic_order": "ferromagnetic"}, "notes_on_the_results": {"notes": ["Its phonons live so long that scattering by electrons, which is left out, may well dominate. So the conductivity may be several times too high, and fall too fast with temperature.", "The conductivity would be 7% higher without four-phonon scattering, and unchanged in the relaxation-time approximation.", "Our own correction for the longest sound waves, which phono3py's mesh samples poorly, gives 17% of the conductivity.", "The grains' walls are taken to scatter every phonon. The conductivity in grains includes 0.24 W/(m K) of tunnelling, which was calculated again with the walls' scattering added to the modes' widths. The values by axis within one grain include tunnelling.", "Tunnelling isn't calculated again for the mean values without four-phonon scattering and with one isotope of each element, but is held at 0.23 W/(m K).", "By the fitted force constants, the lowest optical mode at Γ is 68 cm⁻¹, moving the atoms mostly along a, with 83% of its kinetic energy on Sb and 12% on S; and the lowest mode of the waves that double the cell, at q = (1/2, 0, 1/2), is 48 cm⁻¹, with 49% of its kinetic energy on Sb, 26% on S (13% on S1 and 13% on S2) and 17% on Cu. A mode can be low because its atoms are heavy, so these shares needn't show which atom is held most loosely.", "A separate calculation of its harmonic spectrum, by frozen waves, found no imaginary mode at its own wavevectors."]}, "run_times": {"this_property": ["Drawing of randomly displaced supercells: 2 s on 4 vCPUs (AMD EPYC).", "r²SCAN single point, 104 runs (spin-polarised): from 26 s (42 atoms, 24 k-points) to 2.1 min (70 atoms, 24 k-points) on 16 vCPUs, summing to 1.8 h.", "phono3py and FourPhonon, phonon Boltzmann transport with three-phonon scattering and randomly sampled four-phonon processes, after a fit of force constants to given forces (14 atoms, 630 three-phonon q-points): 4.5 min on 16 vCPUs (AMD EPYC).", "Together these used 30 vCPU-hours."]}}